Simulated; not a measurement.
{"film": "amorphous In–Ga oxide (In:Ga = 3:1)", "defect": "one added H", "method": "Plane-wave PAW DFT in VASP 6.6.1, with the potentials In_d, Ga_d_GW, Zn, O and H, at 450 eV, in a periodic amorphous cell of about 72 metal atoms, made self-consistent at the one k-point (¼, ¼, ¼). Each run begins with a rough one in PBEsol, which in a charged cell gives a BRMIX warning, as it starts from neutral atoms. Every run is a single point at a structure that r²SCAN relaxed in our DFT code, in a cell that a learned potential had quenched. A defect's structure is a minimum from a search about one site. It needn't be the lowest there, nor its charge the stable one. The cell has one defect for about 100 O, and a uniform background cancels any charge. Its O are matched to the perfect film's by the least movement, which also names any vacant site, and a distance from the defect is from the nearest of that site and its H. r²SCAN and LAK are meta-GGAs, and HSE06 is a screened hybrid. A quadrupole coupling, as NMR sees it, is C_Q = eQV_zz/h, where V_zz is the largest principal value in size of the electric field gradient at the nucleus, with the atoms at rest and no spin. η is that tensor's asymmetry, from 0 to 1, and near 1 the sign of C_Q means little. Q is 2.85783 for ²H, −25.58 for ¹⁷O, 772 for ¹¹⁵In, 107 for ⁷¹Ga and 122 for ⁶⁷Zn, in mb (Pyykkö, Mol. Phys. 116, 1328, 2018), the last good to 8%. The cores are frozen, so their polarisation is left out. The atoms described are any H, any hydroxyl's O, the nearest metal to any H on metal and, where electrons are trapped, the nearby metal or pair of metals whose spheres gain most s electrons in r²SCAN. Beside an H, those must also match the metals that hold the electrons in our DFT code. If that leaves no O or no metal, the most changed one is added, which is that within 4 Å whose 1s level the defect moves most, up or down. In, Ga and Zn count as bonded to O within 2.65, 2.35 and 2.5 Å, and to H within 2.45, 2.2 and 2.25, and H to O within 1.3.", "film's_making": "The film is modelled by 8 cubic, periodic and stoichiometric cells of 180 atoms, with no surface and no hydrogen of their own. A learned potential cooled each from a melt, at 10 K/ps from 1,900 to 700 K, at no pressure. r²SCAN relaxed the cells to zero pressure, though a cube keeps a shear stress of about 1 GPa, and aged them: it put a vacancy (neutral, and +2) or a proton at each O, or a hydride beside each metal atom, relaxed, undid that and relaxed again, and kept any form that was over 0.04 eV lower with no O–O or metal–metal bond. A wider search can still find lower ones. A sputtered or ALD film isn't made so, and its structure may differ.", "known_errors": "Against PySCF's r²SCAN with all electrons in 11 small molecules, the gradients at In, Ga and Zn were on average 10 to 12% too small with the usual potentials, and 2 to 4% with semicore ones, which free the next s and p shells. With either they were about 4% too small at O, and 3% too large at H. In four cells of amorphous InGaZnO₄, semicore potentials raised In's by 10%, Ga's by 9% and Zn's by 4%. No value here is corrected for that. In five defects' cells with the usual potentials, a cutoff of 600 eV or four k-points moved an element's in r²SCAN by under 1% on average. No larger cell was tried, and no second code has repeated a film.", "lab_check": "Against seven measured couplings of Zn, Ga and O in crystalline oxides and hydroxides, r²SCAN's median miss was 20%, which misses our bar of 15%, LAK's 20% and HSE06's 18%. r²SCAN's were 20 to 26% too small at three Ga, 43% at the one Zn, and up to 17% too large at three O. With semicore potentials, which we tried afterwards, its median miss was 18%. We found none at In or H, or in a film.", "series": "Quadrupole couplings: added H atoms in amorphous In–Ga oxide (In:Ga = 3:1)", "cell": {"name": "cell 1, site 87", "atoms_with_no_defect": "In54 Ga18 O108", "side_Å": 13.27, "film's_density_g/cm³": 6.51}, "charge": "−1", "hydrogen_is": "H on metal", "atoms_within_4_Å_of_the_defect_or_described_below,_by_their_numbers_in_this_cell,_xyz_in_Å": "H 180: 0.00 0.00 0.00; In 49: -1.30 -0.15 -1.24; In 51: 1.43 0.56 1.28; O 86: 0.22 2.32 0.28; O 138: -0.18 -0.47 2.30; O 146: 0.49 -0.99 -2.13; Ga 64: 1.63 -1.96 -1.11; O 129: 2.56 -1.13 0.22; O 118: -2.21 -1.78 -0.24; In 13: -0.98 -2.36 1.51; Ga 54: -0.15 2.75 -1.44; O 175: -1.68 1.84 -1.89; O 103: 0.42 -3.18 -0.23; O 87: -3.06 0.67 1.26; O 151: 2.98 1.90 0.74; O 155: 1.40 2.26 -2.50; In 1: -2.02 0.24 3.16; O 113: -2.26 -0.85 -2.99", "about_this_form": ["A wider search in r²SCAN has since found a lower form at this site and charge.", "The perfect film here is a lower form of the cell, to which the search for this defect led.", "This form came from a search for H on metal, which usually isn't the lowest at this charge: in r²SCAN a hydroxyl beside a metal–metal bond is often lower."], "nuclei": [{"nucleus": "²H of atom 180", "is": "an H on metal", "neighbours_(and_how_many_O_each_metal_has)": "In at 1.80 Å (4 O), In at 2.00 Å (6 O); nearest O at 2.35 and 2.35 Å", "C_Q_MHz": {"r²SCAN": 0.075, "LAK": 0.078, "HSE06": 0.077}, "η": {"r²SCAN": 0.03, "LAK": 0.04, "HSE06": 0.03}}, {"nucleus": "¹⁷O of atom 86", "is": "the most changed O within 4 Å", "neighbours_(and_how_many_O_each_metal_has)": "Ga at 1.81 Å (4 O), In at 2.06 Å (5 O), In at 2.37 Å (6 O)", "from_the_defect_Å": 2.35, "in_the_perfect_film": "Ga at 1.84 Å (4 O), In at 2.17 Å (5 O), In at 2.37 Å (6 O)", "moved_from_there_Å": 0.35, "in_the_perfect_film_in_r²SCAN": {"C_Q_MHz": 5.46, "η": 0.32}, "C_Q_MHz": {"r²SCAN": 4.85, "LAK": 4.5, "HSE06": 5.03}, "η": {"r²SCAN": 0.72, "LAK": 0.76, "HSE06": 0.72}}, {"nucleus": "¹¹⁵In of atom 49", "is": "the nearest metal to an H on metal", "neighbours": "O at 2.12, 2.12, 2.13 and 2.18 Å; H at 1.80 Å; nearest metal Ga at 3.12 Å", "from_the_defect_Å": 1.8, "in_the_perfect_film": "O at 2.06, 2.07, 2.14 and 2.16 Å; nearest metal Ga at 3.07 Å", "moved_from_there_Å": 0.28, "in_the_perfect_film_in_r²SCAN": {"C_Q_MHz": -323, "η": 0.36}, "C_Q_MHz": {"r²SCAN": 243, "LAK": 243, "HSE06": 257}, "η": {"r²SCAN": 0.83, "LAK": 0.86, "HSE06": 0.81}}], "other_atoms_within_4_Å": {"columns": "the atom (and its neighbours), its distance from the defect in Å, C_Q in MHz in the perfect film in r²SCAN, the same here in r²SCAN, LAK and HSE06, and η here in r²SCAN", "rows": ["In 51 (6 O and 1 H, was 6 O) 2.00 -231 -249 -247 -262 0.46", "O 138 (In4) 2.35 3.92 3.06 2.95 3.15 0.93", "O 146 (In2Ga) 2.40 4.72 -3.51 -3.37 -3.65 0.62", "Ga 64 (4 O) 2.78 20.1 19.1 19.3 19.9 0.90", "O 129 (InGa2) 2.80 5.77 5.70 5.33 5.94 0.26", "O 118 (In3) 2.85 2.65 2.05 1.88 2.19 0.22", "In 13 (6 O) 2.97 219 202 200 213 0.60", "Ga 54 (4 O) 3.11 18.1 17.1 17.1 18.0 0.79", "O 175 (In2Ga) 3.13 5.92 5.58 5.07 5.87 0.39", "O 103 (In3Ga) 3.22 1.85 1.64 1.54 1.73 0.40", "O 87 (In2Ga) 3.38 -2.16 3.94 3.61 4.18 0.57", "O 151 (In3) 3.61 4.92 5.33 5.01 5.54 0.56", "O 155 (In2Ga2) 3.64 -1.79 -1.89 -1.74 -1.99 0.71", "In 1 (6 O) 3.76 168 119 119 125 0.84", "O 113 (In4) 3.85 1.85 2.44 2.28 2.55 0.68"]}, "run_times": ["r²SCAN ground state, with core levels and field gradients, in VASP, 2 runs (180 to 181 atoms): 645 to 748 s each on 16 vCPUs (AMD EPYC, Intel Xeon).", "LAK ground state, with core levels and field gradients, in VASP (181 atoms): 847 s on 16 vCPUs (Intel Xeon).", "HSE06 ground state, with core levels and field gradients, in VASP (181 atoms): 3,478 s on 16 vCPUs (AMD EPYC)."]}